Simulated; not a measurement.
{"formula": "Sn3Ge2Te6", "space_group": "R-3m", "property": "band gap", "method": {"name": "HSE06, without phonons or spin–orbit coupling, but for the values that name the coupling", "program": "dft", "known_error": "In our tests HSE06 closed several narrow gaps, of up to 0.3 eV, and an optical one of 0.75 eV. A zero can also be false where the real crystal has a lower symmetry."}, "notes": ["The calculation keeps the crystal's symmetry, so it could miss a gap that needs orbitals or charges to order, or atoms to pair."], "structure": {"cell": {"a": 4.24, "c": 63.524}, "sites": [["Sn", "3a", 0, 0, 0], ["Sn", "6c", 0, 0, 0.272], ["Ge", "6c", 0, 0, 0.4549], ["Te", "6c", 0, 0, 0.0881], ["Te", "6c", 0, 0, 0.1898], ["Te", "6c", 0, 0, 0.3624]], "relaxed_in": "r²SCAN+rVV10", "starting_structure": "a calculated one from the Alexandria database"}, "values": {"band_gap_eV": 0.0, "band_gap_with_spin_orbit_eV": 0.0}, "ground_state": {"method": "r²SCAN+rVV10", "program": "dft", "energy_above_hull_meV_per_atom": 24, "band_gap_eV": 0.0, "band_gap_with_spin_orbit_eV": 0.0, "magnetic_order": "none"}, "notes_on_the_results": {"notes": ["When HSE06 is made self-consistent with spin–orbit coupling, there is still no gap."]}, "run_times": {"this_property": ["HSE06 single point with band energies (11 atoms, 49 k-points, bands at 7 k-points): 48 s on 16 vCPUs (AMD EPYC).", "r²SCAN+SOC single point with band energies (11 atoms, 100 k-points, with a search for the band edges over many further k-points): 64 s on 16 vCPUs (Intel Xeon).", "HSE06+SOC single point with band energies (11 atoms, 49 k-points, bands at 4 k-points): 4.3 min on 32 vCPUs (Intel Xeon).", "r²SCAN single point, 2 runs (11 atoms): 9 s (49 k-points) and 24 s (361 k-points) on 4 vCPUs (AMD EPYC).", "r²SCAN single point with band energies (11 atoms, 169 k-points, bands at 88 k-points): 11 s on 16 vCPUs (AMD EPYC).", "Together these used 2.9 vCPU-hours."]}}